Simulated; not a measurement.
{"formula": "KLiSrCl4", "space_group": "P2_1/m", "property": "effective masses", "method": {"name": "r²SCAN+rVV10 without spin–orbit coupling or phonons, as the bare bands' conductivity masses, averaged over each edge's carriers at 300 K", "program": "The DFT code and BoltzTraP2 26.3.1", "known_error": "In our tests against HSE06 with spin–orbit coupling, r²SCAN's mean masses were 8% off for the electrons of 12 semiconductors and 13% off for the holes of nine, which were mostly too light."}, "notes": ["A carrier's mass is the harmonic mean over directions.", "The distance to the next band is the least at one k-point, among the states within 0.1 eV of the edge.", "The remaining notes are on the crystal's structure and ground state.", "The gap of a halide in r²SCAN+rVV10 is typically 25 to 35% too narrow, by our tests."], "structure": {"cell": {"a": 6.746, "b": 6.72, "c": 8.462, "beta": 108.54}, "sites": [["K", "2e", 0.2402, 0.25, 0.4373], ["Li", "2e", 0.7271, 0.25, 0.8051], ["Sr", "2e", 0.2717, 0.25, 0.9436], ["Cl", "2e", 0.9277, 0.25, 0.6353], ["Cl", "2e", 0.9291, 0.25, 0.0819], ["Cl", "4f", 0.5087, 0.4959, 0.2309]], "relaxed_in": "r²SCAN+rVV10", "starting_structure": "a calculated one from the Alexandria database"}, "values": {"electron_mass_mₑ": 0.47, "electron_masses_by_direction_mₑ": {"along b": 0.42, "at 5° from c": 0.43, "at 5° from the normal to the bc plane": 0.57}, "electron_density_of_states_mass_mₑ": 0.46, "effective_density_of_conduction_states_at_300_K_per_cm3": 7.9e+18, "conduction_bottom_at": "Γ", "distance_to_the_next_conduction_band_eV": 0.77, "hole_mass_mₑ": 1.5, "hole_masses_by_direction_mₑ": {"along b": 0.54, "at 8° from the normal to the bc plane": 13, "at 8° from c": 29}, "hole_density_of_states_mass_mₑ": 3.9, "effective_density_of_valence_states_at_300_K_per_cm3": 1.9e+20, "valence_top_at": "Γ", "distance_to_the_next_valence_band_eV": 0.01}, "ground_state": {"method": "r²SCAN+rVV10", "program": "dft", "energy_above_hull_meV_per_atom": 46, "magnetic_order": "none"}, "run_times": {"this_property": ["r²SCAN+rVV10 single point with band energies, 5 runs (14 atoms, 24 k-points): from 5 s (bands at 48 k-points) to 31 s (bands at 320 k-points) on 16 vCPUs, summing to 83 s.", "BoltzTraP2, band interpolation and Boltzmann transport (14 atoms, 5 bands, 453 irreducible k-points): 5 s on 4 vCPUs (AMD EPYC).", "Together these used 22 vCPU-minutes."]}}